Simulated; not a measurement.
{"formula": "NH4AgMoS4", "space_group": "I-4", "property": "surface energy and band edges", "of": {"face": "(1 0 0)", "termination": "S, with S at 0.64 Å and H at 0.83 Å beneath it as cut"}, "method": {"name": "r²SCAN+rVV10 on a slab, with HSE06 for the band edges that are marked so", "program": "dft", "known_error": "In our tests on ten faces, ionisation energies were on average 0.4 eV off in HSE06 and 0.8 in r²SCAN, and up to 1.1 and 1.7 too low (MgO), and seven faces' affinities 0.3 and 0.4 eV off on average, and up to 0.9 and 1.2; the surface energy is untested."}, "notes": ["Layers, chains or molecules can stay where the learned potential left them, with forces under the limit, so the outer atoms' moves are unsure.", "The cut breaks only hydrogen bonds, 4.4 H···S (2.57 Å) per nm², for the two new faces together.", "The slab is bare and stoichiometric. A learned potential (PET-OMat) chose its cut and starting positions, from which r²SCAN+rVV10 relaxed it, with its middle held. A reconstruction may have been missed.", "The remaining notes are on the crystal's structure and ground state.", "r²SCAN+rVV10 puts Cu's and Ag's filled d levels too high, so such a compound's gap is typically 0.6 to 1.1 eV too narrow, and can close."], "values": {"surface_energy_J_per_m2": 0.19, "ionisation_energy_eV": 6.11, "electron_affinity_eV": 4.68, "ionisation_energy_hse06_eV": 6.45, "electron_affinity_hse06_eV": 4.43, "gap_at_face_eV": 1.42, "tensile_surface_stress_averaged_over_directions_N_per_m": 0.3, "outer_atoms_move_out_from_slab_middle_A": {"S": 0.01}}, "structure": {"cell": {"a": 7.889, "c": 5.778}, "sites": [["Ag", "2a", 0, 0, 0], ["Mo", "2b", 0, 0, 0.5], ["N", "2c", 0, 0.5, 0.25], ["H", "8g", 0.0444, 0.4022, 0.3506], ["S", "8g", 0.121, 0.7976, 0.7069]], "relaxed_in": "r²SCAN+rVV10", "starting_structure": "a calculated one from the Materials Project", "slab": {"atoms": 55, "thickness_A": 19.7, "surface_cell": {"a": 5.78, "b": 7.89, "gamma": 90.0}}}, "ground_state": {"method": "r²SCAN+rVV10", "program": "dft", "energy_above_hull_meV_per_atom": 56, "magnetic_order": "none"}, "run_times": {"this_property": ["The learned potential PET-OMat, first guess at the structure, which DFT may not use (11 atoms): 12 s on 4 vCPUs (AMD EPYC).", "The learned potential PET-OMat, screening and relaxations of candidate slabs, 4 runs (at most 128 atoms): from 4.3 min (1 face) to 8.4 min (12 faces) on 16 vCPUs (AMD EPYC), summing to 24 min.", "r²SCAN+rVV10 relaxation in a fixed cell, 2 runs (9 k-points, cell with vacuum): 23 s (55 atoms, 4 steps) and 27 s (33 atoms, 6 steps) on 16 vCPUs (AMD EPYC).", "r²SCAN+rVV10 single point, 11 runs: from 12 s (33 atoms, 12 k-points, cell with vacuum) to 3.1 min (88 atoms, 50 k-points, cell with vacuum) on 16 vCPUs (AMD EPYC), summing to 13 min.", "r²SCAN+rVV10 single point, 5 runs: from 13 s (11 atoms, 66 k-points) to 20 s (33 atoms, 6 k-points, cell with vacuum) on 4 vCPUs (AMD EPYC), summing to 79 s.", "r²SCAN+rVV10 single point with band energies (55 atoms, 12 k-points, bands at 22 k-points, cell with vacuum): 53 s on 16 vCPUs (AMD EPYC).", "r²SCAN+rVV10 single point with band energies, 2 runs (11 atoms, bands at 1 k-point): 8 s (45 k-points) and 11 s (5×5×5 k-mesh) on 4 vCPUs (AMD EPYC).", "HSE06 single point with band energies (11 atoms, 5×5×5 k-mesh, bands at 4 k-points): 19 s on 16 vCPUs (AMD EPYC).", "HSE06 single point (33 atoms, 6 k-points, cell with vacuum): 39 s on 16 vCPUs (AMD EPYC).", "Together these used 11 vCPU-hours.", "These runs were for 4 cuts of its faces together."]}}